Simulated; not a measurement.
{"formula": "HfGeO4", "space_group": "I4_1/a", "property": "the elastic constants, and the bulk, shear and Young's moduli", "method": {"name": "small strains, starting from the crystal as relaxed in AM05", "program": "VASP 6.6.1", "run_in": "AM05", "as_run": ["VASP strained the relaxed crystal, in AM05."], "in_general": "The cell is strained slightly along each independent direction, its atoms are relaxed, and the elastic constants are read from the stresses, in the ground state's own method and magnetic order. The moduli are Hill's means for a dense polycrystal at 0 K. They say how a perfect crystal gives at first, and nothing of when it yields or breaks. Our DFT code, VASP or ABINIT gives the forces and stresses, and our own scripts fit the constants to them. Outside our DFT code they also relax the atoms, and they correct VASP's stress for its cutoff."}, "notes": ["VASP strained the relaxed crystal, in AM05."], "structure": {"origin_choice": 2, "cell": {"a": 4.848, "c": 10.484}, "sites": [["Hf", "4a", 0, 0.25, 0.125], ["Ge", "4b", 0, 0.25, 0.625], ["O", "16f", 0.1738, 0.0187, 0.2924]], "relaxed_in": "AM05", "starting_structure": "a measured one from the Crystallography Open Database"}, "values": {"bulk_modulus_in_GPa": 232, "shear_modulus_in_GPa": 97, "Young's_modulus_in_GPa": 257}, "notes_on_the_results": {"notes": ["Elastic constants in GPa (atoms relaxed under strains of about 1%, x along a and y in the plane of a and b): C₁₁ = 430, C₁₂ = 178, C₁₃ = 140, C₃₃ = 336, C₄₄ = 78.2, C₆₆ = 101, C₁₆ = 26.2.", "A polycrystal, by Hill's mean: bulk modulus 232 GPa, shear modulus 97.5 GPa, Young's modulus 257 GPa, Poisson's ratio 0.32."]}, "run_times": {"this_calculation": ["The learned potential PET-OMat, finite-difference Hessian to precondition DFT's relaxation, 5 runs (12 atoms): 8 to 9 s each on 4 vCPUs (AMD EPYC), summing to 44 s.", "VASP, AM05 relaxation in a fixed cell for the elastic constants, 5 runs (12 atoms, 144 k-points): from 82 s (2 steps) to 3.6 min (3 steps) on 16 vCPUs, summing to 12 min.", "Together these used 3.2 vCPU-hours."]}}